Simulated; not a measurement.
{"formula": "C18H12Cl2N2O4", "space_group": "P-1", "property": "Bader charges", "method": {"name": "r²SCAN+rVV10, with Bader's analysis of the density", "program": "our DFT code", "known_error": "In our tests on over 100 crystals, our DFT code's and VASP's mean charges of an element differed by 0.01 e in the median, and by about 0.3 e at most, in perchlorates, where our DFT code's match a calculation with all the electrons."}, "notes": ["Sites are numbered by element in the order of the structure's list, and are given only where an element's atoms differ by 0.05 e or more.", "A Bader charge is not an oxidation state: in a salt it's usually smaller, and in an alloy it also counts how the atoms share the space.", "Our own script averages the atoms' charges, and gives any maximum of the density on a bond between two like atoms of a non-metal or metalloid to those atoms."], "caution": "The crystal's structure or ground state is in some doubt; see the notes after the results.", "values": {"mean_charges_e": {"C": 0.32, "H": 0.2, "O": -1.22, "N": -1.35, "Cl": -0.29}, "charges_of_unlike_sites_e": {"C1": -0.01, "C2": 0.5, "C3": 0.5, "C4": 0.96, "C5": 0.02, "C6": -0.01, "C7": 0.91, "C8": -0.02, "C9": 0.03, "H1": 0.56, "H2": 0.15, "H3": 0.14, "H4": 0.08, "H5": 0.12, "H6": 0.17}, "mean_basin_volumes_Å3": {"C": 9.4, "H": 4.9, "O": 15.9, "N": 12.1, "Cl": 27.6}}, "structure": {"cell": {"a": 3.741, "b": 9.692, "c": 11.175, "alpha": 111.87, "beta": 92.17, "gamma": 97.51}, "sites": [["C", "2i", 0.0098, 0.0361, 0.0645], ["C", "2i", 0.1718, 0.1919, 0.1303], ["C", "2i", 0.2673, 0.399, 0.3314], ["C", "2i", 0.2652, 0.8605, 0.4875], ["C", "2i", 0.3227, 0.8953, 0.3777], ["C", "2i", 0.377, 0.278, 0.0736], ["C", "2i", 0.4567, 0.9746, 0.6182], ["C", "2i", 0.4747, 0.5747, 0.8516], ["C", "2i", 0.4745, 0.4877, 0.2797], ["H", "2i", 0.0473, 0.8063, 0.7022], ["H", "2i", 0.0983, 0.0191, 0.8734], ["H", "2i", 0.207, 0.4358, 0.4313], ["H", "2i", 0.3125, 0.5074, 0.8944], ["H", "2i", 0.4245, 0.2278, 0.9724], ["H", "2i", 0.4022, 0.3987, 0.6595], ["O", "2i", 0.0746, 0.7466, 0.4898], ["O", "2i", 0.4011, 0.9417, 0.7146], ["N", "2i", 0.1235, 0.2572, 0.2573], ["Cl", "2i", 0.1137, 0.7695, 0.2273]], "relaxed_in": "r²SCAN+rVV10", "starting_structure": "a measured one from the Crystallography Open Database"}, "ground_state": {"method": "r²SCAN+rVV10", "program": "our DFT code", "energy_above_hull_meV_per_atom": 308, "magnetic_order": "none"}, "notes_on_the_results": {"notes": ["The remaining notes are on the crystal's structure and ground state.", "Its volume ends 6% smaller than in the measured structure from which it began. The calculation leaves out thermal and zero-point expansion.", "In our tests on crystals of molecules, so narrow a gap in r²SCAN+rVV10 was typically 25 to 40% narrower than HSE06's, which may itself be too narrow."]}, "run_times": {"this_property": ["Our DFT code, r²SCAN+rVV10 single point with Bader charges (38 atoms, 120 k-points): 16 s on 16 vCPUs (AMD EPYC)."]}}